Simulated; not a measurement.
{"formula": "K2Sn2S5", "space_group": "C2/c", "property": "the gap in a hybrid made for molecules, with unscreened exchange at long range", "method": {"name": "a long-range corrected hybrid, starting from the crystal as relaxed in r²SCAN+rVV10", "program": "dft", "settings": {"hybrid": "CAM-B3LYP"}, "run_in": "CAM-B3LYP", "as_run": ["The DFT code calculated the crystal as relaxed in r²SCAN+rVV10, with no atom moved, in CAM-B3LYP, which has 19% exact exchange at short range and 65% at long range, with parameters fitted to molecules."], "in_general": "CAM-B3LYP (Yanai et al., 2004) and LC-ωPBE (Vydrov and Scuseria, 2006) lack a crystal's screening. Spin–orbit coupling and zero-point motion are left out. Allowing for those, in our tests CAM-B3LYP's gaps were 1 to 3 eV too wide in semiconductors and main-group oxides, and LC-ωPBE's 4 to 5, reaching 5 and 7 with partly filled d shells. CAM-B3LYP was within about 1 eV in alkali halides and alkaline-earth fluorides. The DFT code gives the levels and the moments. Our own scripts find the band edges, taking levels between the k-mesh's points from a like hybrid of shorter range."}, "notes": ["The DFT code calculated the crystal as relaxed in r²SCAN+rVV10, with no atom moved, in CAM-B3LYP, which has 19% exact exchange at short range and 65% at long range, with parameters fitted to molecules."], "structure": {"cell": {"a": 11.04, "b": 7.705, "c": 11.628, "beta": 108.19}, "sites": [["K", "8f", 0.2219, 0.1653, 0.3177], ["Sn", "8f", 0.0934, 0.3419, 0.9416], ["S", "4e", 0, 0.8236, 0.25], ["S", "8f", 0.02, 0.3677, 0.1191], ["S", "8f", 0.1965, 0.0476, 0.0396]], "relaxed_in": "r²SCAN+rVV10", "starting_structure": "a calculated one from the Materials Project"}, "values": {"band_gap_by_CAM-B3LYP_in_eV": 4.95}, "notes_on_the_results": {"notes": ["Band gap (CAM-B3LYP): 4.95 eV, indirect, from the zone-boundary point k = (1, 0, 0) to Γ. The least direct gap is 5.09 eV, at Γ. r²SCAN+rVV10's own gap is 1.88 eV, and its least direct gap is 2.14 eV. Here k is in the reciprocal axes of the conventional cell."]}, "run_times": {"this_calculation": ["CAM-B3LYP single point (18 atoms, 24 k-points): 2.3 min on 16 vCPUs (Intel Xeon).", "The DFT code, double-range-separated hybrid single point with band energies (18 atoms, 24 k-points, bands at 3 k-points): 2.2 min on 16 vCPUs (AMD EPYC).", "Together these used 72 vCPU-minutes."]}}